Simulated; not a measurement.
{"formula": "Ba2Zn(P3O9)2(O2)5", "space_group": "C2/c", "property": "orbital make-up of the electronic states", "method": {"name": "r²SCAN, with Löwdin's projections of the states", "program": "our DFT code", "known_error": "In our tests on 61 crystals, our DFT code and VASP agreed within 0.05 eV on a centre and 1 point on a share nine times in ten, but another choice of orbitals often changes a share by 10 to 60% of itself, and typically moves a centre by 0.1 eV, or by 0.3 for an early metal's d and 0.7 for a metal's p."}, "notes": ["Our DFT code projects the states on free atoms' orbitals, made orthogonal by Löwdin's method, and our own script averages over energy, so counts and shares are approximate.", "A shell's centre is the mean energy of the middle 80% of its filled states, over all its element's atoms, and its marks are the means around their 10% and 90% points. Its count includes its share of the bonds, so a formally empty shell has one too.", "In our tests against measurement (in arXiv:1505.05245 and arXiv:2007.11150), r²SCAN put the d states of Zn and Cd 1.6 to 3.2 eV too high.", "Energies are from the valence-band top, and states are counted down to −12 eV, or −17 for Ba 5p and Zn 3d. A shell may have gaps between its marks, so its centre is a mean and needn't be a level. Weight in a distant band can pull a mark far out, and the centre too.", "The shares of the highest filled and the lowest empty state are means over any states that are degenerate with them. Those within 0.3 eV can differ, since a flatter band nearby can outweigh that state.", "The rest of the states lies in shells that aren't named, such as most elements' outer s, or in no orbital, as between the atoms. Most metals' empty p shells aren't projected on, so their neighbours' counts and shares take in part of that weight.", "The empty d shell of Ba is projected on for the shares, and not for the counts.", "The d shell of Ba is wide enough to take in part of the neighbours' states, so its weight in the filled states can be too high.", "These states are calculated without spin–orbit coupling, which would split Ba 5p.", "The remaining notes are on the crystal's structure and ground state.", "Where the moments lie on non-metals, the gap in r²SCAN can be far narrower than a hybrid functional's.", "r²SCAN can choose the wrong magnetic order, or give one to a crystal that really has none."], "caution": "Some of these results are doubtful; see the notes after them.", "values": {"filled_shells": {"Ba 5p": {"electrons_per_atom": 6.0, "centre_eV": -9.86, "lower_mark_eV": -10.2, "upper_mark_eV": -8.5}, "Zn 3d": {"electrons_per_atom": 9.9, "centre_eV": -6.15, "lower_mark_eV": -7.4, "upper_mark_eV": -4.5}, "P 3p": {"electrons_per_atom": 1.2, "centre_eV": -5.65, "lower_mark_eV": -10.0, "upper_mark_eV": -1.8}, "O 2p": {"electrons_per_atom": 4.6, "centre_eV": -3.63, "lower_mark_eV": -8.1, "upper_mark_eV": -0.6}}, "shares_within_0.3_eV_of_the_valence_band_top_percent": {"O 2p": 97, "Ba 5d": 1, "P 3p": 1, "the rest": 2}, "shares_within_0.3_eV_of_the_conduction_band_bottom_percent": {"O 2p": 96, "the rest": 4}, "shares_of_the_highest_filled_state_percent": {"O 2p": 97, "P 3p": 1, "the rest": 2}, "shares_of_the_lowest_empty_state_percent": {"O 2p": 93, "Zn 3d": 1, "the rest": 5}, "other_spins_edge_below_the_valence_band_top_eV": 0.0, "other_spins_edge_above_the_conduction_band_bottom_eV": 3.15, "top_and_bottom_have_opposite_spins": true}, "structure": {"cell": {"a": 26.755, "b": 7.441, "c": 13.56, "beta": 102.61}, "sites": [["Ba", "8f", 0.2103, 0.1573, 0.2702], ["Zn", "4e", 0, 0.4099, 0.25], ["P", "8f", 0.1096, 0.4175, 0.374], ["P", "8f", 0.1703, 0.3631, 0.0419], ["P", "8f", 0.1842, 0.3405, 0.8353], ["O", "8f", 0.0382, 0.1774, 0.1658], ["O", "8f", 0.0291, 0.1607, 0.0753], ["O", "8f", 0.0515, 0.439, 0.3582], ["O", "8f", 0.064, 0.2609, 0.613], ["O", "8f", 0.0459, 0.4087, 0.6153], ["O", "8f", 0.1316, 0.4788, 0.4866], ["O", "8f", 0.1269, 0.4264, 0.8076], ["O", "8f", 0.1283, 0.2399, 0.3508], ["O", "8f", 0.1418, 0.2352, 0.0929], ["O", "8f", 0.1844, 0.2636, 0.9455], ["O", "8f", 0.1863, 0.1908, 0.7644], ["O", "8f", 0.2164, 0.449, 0.1053], ["O", "8f", 0.2223, 0.489, 0.8402], ["O", "8f", 0.2287, 0.2203, 0.4965]], "relaxed_in": "r²SCAN", "starting_structure": "a calculated one from the Alexandria database"}, "ground_state": {"method": "r²SCAN", "program": "our DFT code", "energy_above_hull_meV_per_atom": 89, "magnetic_order": "ferromagnetic"}, "notes_on_the_results": {"notes": ["What a shell has below the lowest energy that is counted, as in the 2s bands of N, O and F, is left out, so its count can be short. That limit may run through a band here, so the marks and centres of P 3p may depend on it.", "The highest energy at which Ba 5p holds most of the states is −9.56 eV, and the next band begins 1.05 eV above that.", "The remaining notes are on the crystal's structure and ground state.", "The crystal's relaxation moved far from the starting structure."]}, "run_times": {"this_property": ["Our DFT code, r²SCAN single point with density of states, 2 runs (74 atoms, 48 k-points, 320-point k-mesh for the density of states, spin-polarised): 15 to 19 min each on 16 vCPUs.", "Of these, the runs added for the analysis of the shells (methods run: r²SCAN) used 3.9 vCPU-hours.", "Of these, the runs added for the analysis of the band edges (methods run: r²SCAN) used 5.1 vCPU-hours.", "A calculation may also rest on runs that weren't added for it."]}}